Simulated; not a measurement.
{"formula": "WCoNi", "space_group": "Imm2", "property": "magnetic moments under pressure", "method": {"name": "r²SCAN, from cells of slightly less and more volume with the shape and atoms relaxed, at 0 K", "program": "dft", "known_error": "In our tests of r²SCAN on three strongly magnetic metals, the net moment's fall with pressure was within 12% of the measured one in two of them, but three times too small in YFe₂, and in 29 crystals whose d ln m/d ln V was 1 or more, another meta-GGA found no magnetic order in half, and typically differed by a factor of two in the rest."}, "notes": ["The values leave out spin–orbit coupling.", "The remaining notes are on the crystal's structure and ground state.", "r²SCAN puts the magnetic metals Cr, Fe and Co too low in energy beside many of their compounds, so one that has been made can seem unstable, most of all where that element is among its competing phases.", "r²SCAN can give a metal moments that are too large, or that the real one lacks, and can choose the wrong order."], "caution": "The crystal's structure or ground state is in some doubt; see the notes after the results.", "structure": {"cell": {"a": 2.987, "b": 3.156, "c": 7.803}, "sites": [["W", "2a", 0, 0, 0], ["Co", "2a", 0, 0, 0.3306], ["Ni", "2a", 0, 0, 0.6691]], "relaxed_in": "r²SCAN", "starting_structure": "a calculated one from the Alexandria database"}, "values": {"log_moment_slope_with_log_volume": 2.32, "hydrostatic_bulk_modulus_GPa": 261}, "ground_state": {"method": "r²SCAN", "program": "dft", "energy_above_hull_meV_per_atom": 99, "magnetic_order": "antiferromagnetic"}, "notes_on_the_results": {"notes": ["With 2% less and more volume (steps of 0.02 in ln V), and the shape and atoms relaxed, in the same magnetic order, the pressure changes by +5.46 and −4.97 GPa, which is a bulk modulus of 261 GPa. Each 1% of volume changes a by 0.91%, b by −0.24% and c by 0.34%.", "The integral of the spin density's size, which is 0.62 μB per atom, changes by −4.80% when squeezed and by +4.48% when stretched, so d ln m/d ln V is 2.32.", "The remaining notes are on the crystal's structure and ground state.", "The crystal's relaxation moved far from the starting structure."]}, "run_times": {"this_property": ["r²SCAN relaxation in a fixed cell, 9 runs (6 atoms, 1,344 k-points, spin-polarised): from 17 s (1 step) to 52 s (3 steps) on 16 vCPUs, summing to 4.7 min."]}}